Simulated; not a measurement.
{"formula": "Ga4SnO7", "space_group": "Pmn2_1", "property": "Raman spectrum", "method": {"name": "harmonic modes at Γ, from force constants, Born charges and Raman tensors by perturbation theory in r²SCAN, with Placzek's formula for a powder's areas at 532 nm and 300 K, off resonance", "program": "The DFT code, with our own scripts for the modes, their symmetries and their areas", "known_error": "In our tests on 40 insulators, half of 110 measured Raman lines were met within 1.4%, and nine in ten within 7%; the line of largest area was the one that is measured strongest in 8 of 10 crystals (whose spectra we took from memory), and no efficiency was set against a measured one."}, "notes": ["Strongest means of largest area. Widths aren't calculated, and a narrow line may stand taller.", "Only a few kinds of bond are examined in naming a mode's motion, so it may also stretch others.", "Polar modes are given at their transverse frequencies, with only the Raman area that is scattered within about 15 cm⁻¹ of those. Their longitudinal and oblique waves scatter at other frequencies, and are left out of the lines, the total and the shares.", "Stability away from Γ wasn't calculated.", "The values leave out spin–orbit coupling.", "The remaining notes are on the crystal's structure and ground state.", "The gap in r²SCAN is typically 20 to 30% too narrow, by our tests."], "values": {"lines_allowed_by_symmetry": 69, "strongest_line_cm-1": 130, "strongest_line_percent_of_area": 21, "strongest_line_efficiency_1e-9_per_cm_per_sr": 92, "total_efficiency_1e-9_per_cm_per_sr": 440, "lines": [{"frequency_cm-1": 36, "symmetry": "A2", "area_percent_of_strongest": null, "kinetic_energy_and_motion": "Ga 59%, O 21%, Sn 20%"}, {"frequency_cm-1": 64, "symmetry": "B1", "area_percent_of_strongest": 2, "kinetic_energy_and_motion": "Ga 72%, O 28%"}, {"frequency_cm-1": 72, "symmetry": "A1", "area_percent_of_strongest": 5, "kinetic_energy_and_motion": "Sn 65%, Ga 26%"}, {"frequency_cm-1": 79, "symmetry": "B2", "area_percent_of_strongest": "<1", "kinetic_energy_and_motion": "Sn 55%, Ga 30%, O 15%"}, {"frequency_cm-1": 97, "symmetry": "A2", "area_percent_of_strongest": 2, "kinetic_energy_and_motion": "Ga 45%, O 42%"}, {"frequency_cm-1": 105, "symmetry": "B1", "area_percent_of_strongest": 39, "kinetic_energy_and_motion": "Sn 45%, Ga 37%, O 18%"}, {"frequency_cm-1": 108, "symmetry": "A1", "area_percent_of_strongest": 32, "kinetic_energy_and_motion": "O 72%, Ga 27%"}, {"frequency_cm-1": 110, "symmetry": "B2", "area_percent_of_strongest": 19, "kinetic_energy_and_motion": "Ga 43%, Sn 37%, O 20%"}, {"frequency_cm-1": 117, "symmetry": "B2", "area_percent_of_strongest": 16, "kinetic_energy_and_motion": "Ga 45%, Sn 34%, O 21%"}, {"frequency_cm-1": 118, "symmetry": "A2", "area_percent_of_strongest": 1, "kinetic_energy_and_motion": "Ga 69%, O 29%"}, {"frequency_cm-1": 130, "symmetry": "A1", "area_percent_of_strongest": 100, "kinetic_energy_and_motion": "Sn 62%, Ga 29%"}, {"frequency_cm-1": 130, "symmetry": "A2", "area_percent_of_strongest": "<1", "kinetic_energy_and_motion": "O 38%, Sn 33%, Ga 29%"}, {"frequency_cm-1": 136, "symmetry": "B1", "area_percent_of_strongest": 4, "kinetic_energy_and_motion": "Ga 65%, Sn 19%, O 17%"}, {"frequency_cm-1": 141, "symmetry": "B2", "area_percent_of_strongest": 4, "kinetic_energy_and_motion": "O 84%"}, {"frequency_cm-1": 147, "symmetry": "A1", "area_percent_of_strongest": 6, "kinetic_energy_and_motion": "Ga 40%, O 35%, Sn 24%"}, {"frequency_cm-1": 153, "symmetry": "B1", "area_percent_of_strongest": 2, "kinetic_energy_and_motion": "O 85%"}, {"frequency_cm-1": 153, "symmetry": "A2", "area_percent_of_strongest": "<1", "kinetic_energy_and_motion": "Ga 53%, O 29%, Sn 18%"}, {"frequency_cm-1": 165, "symmetry": "A1", "area_percent_of_strongest": 38, "kinetic_energy_and_motion": "Ga 55%, O 40%"}, {"frequency_cm-1": 167, "symmetry": "B2", "area_percent_of_strongest": 2, "kinetic_energy_and_motion": "Ga 48%, O 29%, Sn 22%"}, {"frequency_cm-1": 173, "symmetry": "A2", "area_percent_of_strongest": 6, "kinetic_energy_and_motion": "Ga 55%, O 36%"}, {"frequency_cm-1": 195, "symmetry": "A1", "area_percent_of_strongest": 4, "kinetic_energy_and_motion": "Ga 66%, O 30%"}, {"frequency_cm-1": 201, "symmetry": "B1", "area_percent_of_strongest": 2, "kinetic_energy_and_motion": "Ga 57%, O 42%"}, {"frequency_cm-1": 209, "symmetry": "A2", "area_percent_of_strongest": 1, "kinetic_energy_and_motion": "Ga 82%, O 17%"}, {"frequency_cm-1": 214, "symmetry": "B2", "area_percent_of_strongest": 2, "kinetic_energy_and_motion": "O 71%, Ga 28%"}, {"frequency_cm-1": 219, "symmetry": "A1", "area_percent_of_strongest": 2, "kinetic_energy_and_motion": "O 61%, Ga 38%"}, {"frequency_cm-1": 241, "symmetry": "A1", "area_percent_of_strongest": 10, "kinetic_energy_and_motion": "O 51%, Ga 48%"}, {"frequency_cm-1": 243, "symmetry": "B1", "area_percent_of_strongest": "<1", "kinetic_energy_and_motion": "O 61%, Ga 36%"}, {"frequency_cm-1": 245, "symmetry": "A2", "area_percent_of_strongest": "<1", "kinetic_energy_and_motion": "O 77%, Ga 22%"}, {"frequency_cm-1": 253, "symmetry": "B1", "area_percent_of_strongest": 3, "kinetic_energy_and_motion": "Ga 64%, O 35%"}, {"frequency_cm-1": 256, "symmetry": "B2", "area_percent_of_strongest": 1, "kinetic_energy_and_motion": "O 53%, Ga 39%"}, {"frequency_cm-1": 264, "symmetry": "B2", "area_percent_of_strongest": 2, "kinetic_energy_and_motion": "O 53%, Ga 45%"}, {"frequency_cm-1": 273, "symmetry": "A1", "area_percent_of_strongest": 6, "kinetic_energy_and_motion": "O 84%"}, {"frequency_cm-1": 281, "symmetry": "A2", "area_percent_of_strongest": "<1", "kinetic_energy_and_motion": "O 73%, Ga 27%"}, {"frequency_cm-1": 285, "symmetry": "B2", "area_percent_of_strongest": 2, "kinetic_energy_and_motion": "Ga 67%, O 26%"}, {"frequency_cm-1": 286, "symmetry": "B1", "area_percent_of_strongest": 4, "kinetic_energy_and_motion": "Ga 64%, O 31%"}, {"frequency_cm-1": 297, "symmetry": "B2", "area_percent_of_strongest": 3, "kinetic_energy_and_motion": "Ga 56%, O 42%"}, {"frequency_cm-1": 304, "symmetry": "A2", "area_percent_of_strongest": "<1", "kinetic_energy_and_motion": "Ga 75%, O 22%"}, {"frequency_cm-1": 307, "symmetry": "A1", "area_percent_of_strongest": 7, "kinetic_energy_and_motion": "Ga 49%, O 45%"}, {"frequency_cm-1": 314, "symmetry": "A1", "area_percent_of_strongest": 17, "kinetic_energy_and_motion": "Ga 66%, O 29%"}, {"frequency_cm-1": 342, "symmetry": "B1", "area_percent_of_strongest": "<1", "kinetic_energy_and_motion": "Ga 56%, O 44%"}, {"frequency_cm-1": 355, "symmetry": "B2", "area_percent_of_strongest": "<1", "kinetic_energy_and_motion": "Ga 50%, O 50%"}, {"frequency_cm-1": 508, "symmetry": "B1", "area_percent_of_strongest": 3, "kinetic_energy_and_motion": "O 72%, Ga 28%; stretches Ga–O"}, {"frequency_cm-1": 512, "symmetry": "B2", "area_percent_of_strongest": 6, "kinetic_energy_and_motion": "O 81%, Ga 19%; stretches Ga–O"}, {"frequency_cm-1": 514, "symmetry": "A2", "area_percent_of_strongest": "<1", "kinetic_energy_and_motion": "O 69%, Ga 31%; stretches Ga–O"}, {"frequency_cm-1": 516, "symmetry": "A1", "area_percent_of_strongest": 56, "kinetic_energy_and_motion": "O 73%, Ga 27%; stretches Ga–O"}, {"frequency_cm-1": 522, "symmetry": "B1", "area_percent_of_strongest": 11, "kinetic_energy_and_motion": "O 90%; stretches Ga–O"}, {"frequency_cm-1": 538, "symmetry": "A1", "area_percent_of_strongest": 13, "kinetic_energy_and_motion": "O 81%, Ga 19%; stretches Ga–O"}, {"frequency_cm-1": 541, "symmetry": "B2", "area_percent_of_strongest": 8, "kinetic_energy_and_motion": "O 81%, Ga 19%; stretches Ga–O"}, {"frequency_cm-1": 567, "symmetry": "A2", "area_percent_of_strongest": "<1", "kinetic_energy_and_motion": "O 90%; stretches Ga–O"}, {"frequency_cm-1": 585, "symmetry": "A1", "area_percent_of_strongest": 16, "kinetic_energy_and_motion": "O 90%; stretches Ga–O"}, {"frequency_cm-1": 590, "symmetry": "B1", "area_percent_of_strongest": 2, "kinetic_energy_and_motion": "O 88%; stretches Ga–O"}, {"frequency_cm-1": 593, "symmetry": "B2", "area_percent_of_strongest": 4, "kinetic_energy_and_motion": "O 91%; stretches Ga–O"}, {"frequency_cm-1": 601, "symmetry": "A2", "area_percent_of_strongest": "<1", "kinetic_energy_and_motion": "O 90%; stretches Ga–O"}, {"frequency_cm-1": 604, "symmetry": "B2", "area_percent_of_strongest": 3, "kinetic_energy_and_motion": "O 89%; stretches Ga–O"}, {"frequency_cm-1": 609, "symmetry": "A1", "area_percent_of_strongest": 3, "kinetic_energy_and_motion": "O 91%; stretches Ga–O"}, {"frequency_cm-1": 617, "symmetry": "A2", "area_percent_of_strongest": 1, "kinetic_energy_and_motion": "O 89%; stretches Ga–O"}, {"frequency_cm-1": 619, "symmetry": "A1", "area_percent_of_strongest": 1, "kinetic_energy_and_motion": "O 90%; stretches Ga–O"}, {"frequency_cm-1": 634, "symmetry": "B1", "area_percent_of_strongest": "<1", "kinetic_energy_and_motion": "O 91%; stretches Ga–O"}, {"frequency_cm-1": 663, "symmetry": "A2", "area_percent_of_strongest": "<1", "kinetic_energy_and_motion": "O 94%; stretches Ga–O"}, {"frequency_cm-1": 670, "symmetry": "A1", "area_percent_of_strongest": "<1", "kinetic_energy_and_motion": "O 94%; stretches Ga–O"}, {"frequency_cm-1": 674, "symmetry": "B2", "area_percent_of_strongest": "<1", "kinetic_energy_and_motion": "O 92%; stretches Ga–O"}, {"frequency_cm-1": 679, "symmetry": "B1", "area_percent_of_strongest": "<1", "kinetic_energy_and_motion": "O 94%; stretches Ga–O"}, {"frequency_cm-1": 696, "symmetry": "B2", "area_percent_of_strongest": "<1", "kinetic_energy_and_motion": "O 92%; stretches Ga–O"}, {"frequency_cm-1": 706, "symmetry": "B1", "area_percent_of_strongest": "<1", "kinetic_energy_and_motion": "O 92%; stretches Ga–O"}, {"frequency_cm-1": 714, "symmetry": "A2", "area_percent_of_strongest": "<1", "kinetic_energy_and_motion": "O 91%; stretches Ga–O"}, {"frequency_cm-1": 809, "symmetry": "A2", "area_percent_of_strongest": "<1", "kinetic_energy_and_motion": "O 92%; stretches Ga–O"}, {"frequency_cm-1": 812, "symmetry": "A1", "area_percent_of_strongest": 1, "kinetic_energy_and_motion": "O 92%; stretches Ga–O"}, {"frequency_cm-1": 814, "symmetry": "B1", "area_percent_of_strongest": "<1", "kinetic_energy_and_motion": "O 92%; stretches Ga–O"}, {"frequency_cm-1": 834, "symmetry": "B2", "area_percent_of_strongest": "<1", "kinetic_energy_and_motion": "O 89%; stretches Ga–O"}], "optical_modes_by_where_symmetry_allows_them": {"Raman": "17A2", "Raman and infrared": "18A1 + 16B1 + 18B2"}, "mean_electronic_permittivity": 3.54}, "structure": {"cell": {"a": 12.953, "b": 5.329, "c": 5.065}, "sites": [["Ga", "4b", 0.1195, 0.1704, 0], ["Ga", "4b", 0.2441, 0.681, 0.0185], ["Sn", "2a", 0, 0.6689, 0.3467], ["O", "2a", 0, 0.329, 0.1061], ["O", "4b", 0.1188, 0.8344, 0.0965], ["O", "4b", 0.1425, 0.1784, 0.651], ["O", "4b", 0.2253, 0.3591, 0.1608]], "relaxed_in": "r²SCAN", "starting_structure": "a calculated one from the Alexandria database"}, "ground_state": {"method": "r²SCAN", "program": "dft", "energy_above_hull_meV_per_atom": 95, "magnetic_order": "none"}, "notes_on_the_results": {"notes": ["Its lines under 50 cm⁻¹ aren't counted among the strongest, in the shares or in the efficiencies. They lie close to the laser's own line, and their areas go nearly as the inverse square of an unsure frequency. As calculated, and in percent of the strongest line above 50 cm⁻¹, the area is 16 at 36 cm⁻¹.", "In the vibration at 130 cm⁻¹, with the largest move of an atom taken as 0.1 Å, the first-order changes of length include +0.01 to +0.05 Å for Sn–O (2.18 Å long).", "For the three strongest lines above 50 cm⁻¹, the sites with at least 15% of the kinetic energy are: Sn (62%) and Ga2 (22%) in the A1 line at 130 cm⁻¹; O3 (53%) in the A1 line at 516 cm⁻¹; Sn (45%) and Ga1 (34%) in the B1 line at 105 cm⁻¹. An element's sites are numbered in the structure's order."]}, "run_times": {"this_property": ["r²SCAN DFPT Γ-point phonons, permittivity and Born charges with their ground state (24 atoms, 36 k-points, further k-points of its own for the field's response): 2.2 min on 16 vCPUs (AMD EPYC).", "r²SCAN DFPT Raman tensors and χ⁽²⁾ with their ground state (24 atoms, 18 k-points, 50-point k-mesh for the density and further k-points of its own for the field's response): 1.8 min on 16 vCPUs (AMD EPYC).", "Together these used 63 vCPU-minutes."]}}